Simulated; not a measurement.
{"formula": "Li4Ba2GeSi", "space_group": "Pmm2", "property": "Bader charges", "method": {"name": "r²SCAN, with Bader's analysis of the density", "program": "our DFT code", "known_error": "In our tests on over 100 crystals, our DFT code's and VASP's mean charges of an element differed by 0.01 e in the median, and by about 0.3 e at most, in perchlorates, where our DFT code's match a calculation with all the electrons."}, "notes": ["A Bader charge is not an oxidation state: in a salt it's usually smaller, and in an alloy it also counts how the atoms share the space.", "Our own script averages the atoms' charges, and gives any maximum of the density on a bond between two like atoms of a non-metal or metalloid to those atoms.", "Electrons between the atoms, as in an electride, count as an atom's unless the density has a maximum there."], "caution": "The crystal's structure or ground state is in some doubt; see the notes after the results.", "values": {"mean_charges_e": {"Li": 0.84, "Ba": 1.12, "Ge": -2.78, "Si": -2.82}, "mean_basin_volumes_Å3": {"Li": 4.2, "Ba": 33.6, "Ge": 57.6, "Si": 57.7}}, "structure": {"cell": {"a": 4.678, "b": 6.729, "c": 6.327}, "sites": [["Li", "2g", 0, 0.1999, 0], ["Li", "2h", 0.5, 0.2989, 0.1768], ["Ba", "1a", 0, 0, 0.4946], ["Ba", "1d", 0.5, 0.5, 0.6838], ["Ge", "1b", 0, 0.5, 0.2826], ["Si", "1c", 0.5, 0, 0.8966]], "relaxed_in": "r²SCAN", "starting_structure": "a calculated one from the Open Quantum Materials Database"}, "ground_state": {"method": "r²SCAN", "program": "our DFT code", "energy_above_hull_meV_per_atom": 0, "magnetic_order": "none"}, "notes_on_the_results": {"notes": ["The remaining notes are on the crystal's structure and ground state.", "The ground state's bands, in r²SCAN, touch or overlap only slightly, and that functional can close a real gap."]}, "run_times": {"this_property": ["Our DFT code, r²SCAN single point with Bader charges (8 atoms, 480 k-points): 37 s on 4 vCPUs (Intel Xeon)."]}}